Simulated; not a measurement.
{"material": "amorphous Zn₆₃Ga₂₂Si₁₅ oxide", "nominal_atomic_percent": {"Ga": 9.73, "O": 55.75, "Si": 6.64, "Zn": 27.88}, "how_its_cells_were_made": "The learned potential PET-MAD-S 1.6 cooled 6 melts of about 102 atoms (starting temperature 2800 to 3000 K) at 61 to 65 K/ps, with its pressure corrected to DFT's, to 45% of their starting temperature, and then to 300 K in a few ps. VASP, in r²SCAN+rVV10 without spin, then relaxed each glass's atoms and volume at 0 K. Springs kept the hot anions from pairing. So fast a quench leaves more disorder than a real glass has, and the composition may really crystallise or unmix.", "cell": "Number 6 of 6. One cell's values scatter about the glass's.", "atoms_in_the_cell": {"Ga": 10, "O": 58, "Si": 7, "Zn": 29}, "structure": {"method": "A learned potential's quench, last relaxed in r²SCAN+rVV10 by our DFT code.", "cubic_cell_side_angstrom": 10.897, "positions_angstrom": {"Ga": [[0.77, 1.72, 6.69], [10.39, 9.6, 2.43], [4.61, 6.07, 6.77], [1.41, 0.7, 3.63], [8.42, 8.55, 7.65], [9.81, 9.77, 10.38], [6.96, 10.47, 9.56], [8.28, 9.58, 4.36], [10.84, 9.58, 5.75], [4.26, 1.33, 4.7]], "O": [[1.44, 8.97, 6.62], [4.1, 7.76, 6.98], [10.61, 8.54, 0.79], [8.33, 6.3, 1.32], [2.3, 4.18, 1.03], [4.46, 10.63, 5.64], [1.26, 3.38, 6.08], [4.36, 2.48, 8.31], [4.21, 5.79, 2.2], [8.33, 6.28, 4.09], [7.14, 9.25, 0.12], [0.12, 2.04, 10.4], [8.71, 0.28, 9.69], [3.24, 0.89, 3.23], [3.68, 3.03, 5.12], [0.99, 4.29, 8.83], [8.62, 2.82, 3.98], [2.09, 5.17, 4.35], [4.81, 2.37, 1.07], [6.97, 10.53, 3.36], [5.87, 5.16, 0.05], [8.76, 5.13, 9.47], [1.26, 9.92, 2.84], [6.9, 0.82, 7.86], [6.9, 2.83, 10.1], [6.42, 7.57, 2.73], [9.43, 9.96, 6.96], [5.56, 0.55, 10.34], [1.1, 0.46, 5.43], [0.6, 2.03, 2.68], [1.71, 1.39, 8.27], [5.51, 5.57, 5.28], [10.09, 7.86, 5.27], [3.12, 4.95, 6.8], [5.98, 1.97, 4.69], [9.3, 3.5, 0.85], [8.26, 6.89, 6.84], [9.93, 2.22, 7.07], [3.54, 9.85, 8.91], [0.53, 10.39, 9.6], [1.82, 7.95, 10.13], [3.59, 5.24, 9.6], [9.84, 5.12, 5.9], [0.17, 6.09, 0.03], [4.9, 7.51, 10.2], [9.56, 10.75, 1.21], [8.8, 8.51, 2.81], [7.03, 9.09, 5.55], [1.76, 7.27, 1.83], [6.75, 9.16, 8.24], [2.45, 1.03, 10.79], [4.14, 9.52, 1.37], [3.96, 8.29, 4.11], [9.92, 10.34, 4.2], [5.74, 5.83, 8.31], [7.26, 1.45, 1.35], [7.22, 3.72, 6.85], [9.32, 8.31, 9.3]], "Si": [[0.89, 7.47, 0.49], [5.04, 5.91, 9.81], [2.56, 4.15, 5.45], [1.17, 0.98, 9.75], [6.12, 1.88, 0.24], [7.99, 7.07, 2.69], [9.18, 6.56, 5.48]], "Zn": [[1.66, 9.12, 8.48], [1.51, 2.49, 1.08], [4.96, 8.52, 8.44], [7.66, 5.3, 7.9], [2.96, 3.73, 8.37], [9.15, 6.79, 10.48], [7.7, 4.51, 0.2], [10.32, 4.02, 10.06], [2.33, 5.5, 2.54], [3.18, 9.0, 5.81], [9.87, 3.02, 2.64], [6.18, 10.54, 6.57], [3.82, 0.59, 1.37], [4.94, 6.53, 3.73], [8.83, 3.28, 5.79], [5.87, 3.73, 5.34], [7.27, 1.63, 3.36], [3.39, 8.95, 10.64], [1.85, 5.24, 10.35], [9.12, 1.62, 0.29], [8.87, 0.8, 7.75], [6.28, 2.65, 8.19], [5.75, 8.19, 0.99], [5.55, 9.35, 4.15], [4.39, 4.24, 1.18], [2.8, 8.73, 2.65], [3.91, 0.8, 8.93], [7.61, 10.32, 1.58], [0.18, 4.64, 7.21]]}}, "density": {"method": "The volume that VASP's r²SCAN+rVV10 gave after the learned potential's quench.", "known_error": "It was 4% from the measured density (root mean square) in 45 oxide glasses and dense films.", "g_per_cm3": 4.77}, "thermal_conductivity": {"method": "Calculated by the harmonic theory of Allen and Feldman, in r²SCAN+rVV10 without spin, by our plane-wave PAW DFT code. That relaxed the cell's atoms again at its volume, to 0.003 eV/Å, and found its force constants by perturbation theory, at 500 eV and Γ. They were interpolated to 4×4×4 wavevectors, with the long-ranged forces of the Born charges. A mode's diffusivity sums its couplings to the others by the heat flux, and we gave that sum's delta function a Gaussian's standard deviation of 0.99 meV, which is four spacings of the lower half of the modes. The modes have Bose–Einstein statistics, and the structure is frozen at every temperature. Anharmonicity, the long free paths of sound waves, any electrons' heat and a film's interfaces are left out.", "known_error": "It usually reads low, and it failed its check on films. For about 55 bulk oxide glasses at room temperature, it gave a median 0.8 of the measured value, and 0.65 to 1.1 for eight in ten. About a quarter of those were measured as diffusivities, which we multiplied by our own heat capacities. For 19 oxide and nitride films the median was 0.8 too, but that range was 0.5 to 1.6, and it predicted the changes between one laboratory's films no better than assuming none. In–Zn and In–Ga–Zn oxides read 0.45 to 0.75, and no oxide of Hf or Zr could be checked. Other temperatures are nearly unchecked, and the cold values can be much lower still, as Si₃N₄'s was at 100 K.", "at_300_k_w_per_m_k": 0.693, "along_x_y_and_z_at_300_k_w_per_m_k": [0.69, 0.647, 0.741], "by_temperature_w_per_m_k": {"100 K": 0.428, "150 K": 0.541, "200 K": 0.612, "250 K": 0.659, "300 K": 0.693, "400 K": 0.734, "500 K": 0.757, "600 K": 0.771}}, "dielectric_response": {"method": "Perturbation theory in r²SCAN+rVV10 by our DFT code, on a shifted 2×2×2 mesh, with the ions' part from the harmonic modes at Γ. One soft mode can dominate that part in a cell.", "known_error": "These weren't themselves checked against measurements. In 356 oxide cells both constants were a median 2% above those of a method in VASP, whose static constant erred by about 25% against measured oxides. That one was 1.6 to 1.8 times too high for five of nine films with much La or Zr, and only 0.4 to 0.6 of the four highest measured constants, those of Nb₂O₅, SrTa₂O₆, LaLuO₃ and a bismuth borate.", "electronic_dielectric_constant": 3.44, "static_dielectric_constant": 10.1, "mean_born_charges_e": {"Ga": 2.86, "O": -1.91, "Si": 3.17, "Zn": 2.07}}, "run_times": ["r²SCAN+rVV10 relaxation, perturbation theory with a field and Allen–Feldman sums in our DFT code (104 atoms): 621 s on 16 vCPUs (AMD EPYC)."]}